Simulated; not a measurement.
{"formula": "Zr2InN0.25C0.75", "space_group": "P6_3/mmc", "property": "random alloy", "of": {"alloy": "Zr2InN1-xCx", "x": 0.75}, "method": {"name": "r²SCAN on a special quasirandom cell of 64 atoms, at 0 K and without the entropy of mixing", "program": "The DFT code, and icet 4.0 for the arrangement", "known_error": "We have no test on such alloys, and in our tests on eight alloys of two metals, the mixing energy missed the measured or fitted one by 17 meV per atom on average, and by 48 in Cu–Au."}, "notes": ["Neither end member was found to have moments, and the cell was calculated without spin.", "The cell holds only 4 N atoms, so it is a rough stand-in for a random alloy.", "The distances are means over each shared site's 6 nearest atoms."], "values": {"mixing_energy_meV_per_atom": -14.8, "interaction_parameter_eV_per_shared_site": -0.315, "formation_energy_eV_per_atom": -0.945, "density_g_per_cm3": 7.08, "volume_Å3_per_atom": 18.17, "volume_above_vegards_law_percent": 0.0, "mean_nearest_neighbour_distances_Å": {"Zr–N": 2.28, "Zr–C": 2.3}}, "structure": {"cell": {"a": 3.353, "c": 14.926}, "sites": [["Zr", "4f", "1/3", "2/3", 0.5824], ["In", "2c", "1/3", "2/3", 0.25], [{"N": 0.25, "C": 0.75}, "2a", 0, 0, 0]], "relaxed_in": "r²SCAN", "starting_structure": "one between the relaxed Zr2InN and Zr2InC, both begun in the structure of Zr2InN, which is a calculated one from the Materials Project"}, "ground_state": {"method": "r²SCAN", "program": "dft", "energy_above_hull_meV_per_atom": 0}, "notes_on_the_results": {"notes": ["The mixing energy takes the end members on the cell's own k-points, and would be −15.0 meV per atom with them on their usual meshes. In our tests on small cells of metals, the k-points left errors of up to 4 meV per atom in the mixing energy.", "The structure is the supercell's average, in Zr2InN's symmetry, and the atoms lie up to 0.03 Å from its sites. A learned potential took the relaxation's first steps, and DFT finished it.", "The formation energy is relative to ω-Zr (lower in r²SCAN than its usual form), tetragonal In, graphite and N₂ molecules."]}, "run_times": {"this_property": ["r²SCAN single point, 5 runs (8 atoms): from 6 s (363 k-points, light settings) to 10 s (900 k-points) on 4 vCPUs (AMD EPYC), summing to 41 s.", "r²SCAN relaxation (8 atoms, 363 k-points, 6 steps): 11 s on 4 vCPUs (AMD EPYC).", "r²SCAN relaxation (8 atoms, 900 k-points, 5 steps): 8 s on 16 vCPUs (AMD EPYC).", "r²SCAN single point with band energies (8 atoms, 432 k-points, bands at 150 k-points): 12 s on 4 vCPUs (AMD EPYC).", "The learned potential PET-MAD, first guess at the structure, which DFT may not use (8 atoms): 11 s on 4 vCPUs (AMD EPYC).", "r²SCAN single point, 7 runs (8 atoms): from 11 s (98 k-points, spin-polarised) to 1.7 min (720 k-points) on 4 vCPUs (Intel Xeon), summing to 4.7 min.", "r²SCAN single point (64 atoms, 90 k-points): 5.8 min on 16 vCPUs (Intel Xeon).", "r²SCAN relaxation (8 atoms, 363 k-points, 5 steps): 21 s on 4 vCPUs (Intel Xeon).", "r²SCAN relaxation (64 atoms, 50 k-points, 4 steps): 6.7 min on 16 vCPUs (Intel Xeon).", "r²SCAN single point with band energies (8 atoms, 432 k-points, bands at 148 k-points): 23 s on 4 vCPUs (Intel Xeon).", "The learned potential PET-MAD, relaxations of the shaken end members, with the choice of their supercell (64 atoms): 44 s on 4 vCPUs (AMD EPYC).", "icet and the learned potential PET-MAD, search for a special quasirandom structure, and its relaxation to start DFT from (64 atoms): 30 s on 4 vCPUs (AMD EPYC).", "Together these used 3.9 vCPU-hours.", "Its runs, timed or not, include those on its pure end members."]}}